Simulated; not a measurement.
{"formula": "Nb4VSn2", "space_group": "R-3m", "property": "electric field gradients and quadrupole couplings", "method": {"name": "r²SCAN", "program": "dft", "known_error": "In our tests on 74 crystals, none a known magnet or with a U, 83 quadrupole couplings lay typically 10% from the measured ones, but small ones can be far off, and in four salts with nearly degenerate d orbitals Fe's Mössbauer splittings were mostly 1.6 to 3 times too large."}, "notes": ["The gradients are for atoms at rest. Vzz is the tensor's principal value of largest size. A coupling is the size of eQVzz/h, for the isotope's tabulated quadrupole moment Q (Stone, IAEA, INDC(NDS)-0833, 2021). A site's number counts its element's sites in the structure's order.", "Spin–orbit coupling is left out, which can move the gradients at and beside Sn. In our tests it moved some heavy elements' by next to nothing, and Bi's in Bi₂Se₃ by over half.", "The gradients are those of the magnetic state, whose order, uneven filling of the orbitals or slight distortion can give a site a gradient or an asymmetry that the structure's symmetry forbids. Where it makes a site's atoms differ, the largest is given. An NQR line leaves out the hyperfine field of that order, which would split it.", "The remaining notes are on the crystal's structure and ground state.", "r²SCAN can give a metal moments that are too large, or that the real one lacks, and can choose the wrong order."], "caution": "Some of these results are doubtful; see the notes after them.", "values": {"sites": {"Nb1": {"Vzz_1e21_V_per_m2": 2.33, "asymmetry": 0.0, "Vzz_axis": "along c (along its bonds to Sn and V)", "isotope": "93Nb", "quadrupole_coupling_size_MHz": 18.0, "highest_NQR_line_MHz": 3.0}, "Nb2": {"Vzz_1e21_V_per_m2": 5.91, "asymmetry": 0.0, "Vzz_axis": "along c (along its bonds to Nb and Sn)", "isotope": "93Nb", "quadrupole_coupling_size_MHz": 45.7, "highest_NQR_line_MHz": 7.62}, "V": {"Vzz_1e21_V_per_m2": -4.05, "asymmetry": 0.0, "isotope": "51V", "quadrupole_coupling_size_MHz": 5.09, "highest_NQR_line_MHz": 1.09}, "Sn": {"Vzz_1e21_V_per_m2": 2.75, "asymmetry": 0.0}}}, "structure": {"cell": {"a": 4.733, "c": 20.046}, "sites": [["Nb", "6c", 0, 0, 0.1343], ["Nb", "6c", 0, 0, 0.4311], ["V", "3a", 0, 0, 0], ["Sn", "6c", 0, 0, 0.2787]], "relaxed_in": "r²SCAN", "starting_structure": "a calculated one from the Alexandria database"}, "ground_state": {"method": "r²SCAN", "program": "dft", "energy_above_hull_meV_per_atom": 96, "magnetic_order": "ferromagnetic"}, "notes_on_the_results": {"notes": ["By Löwdin's projections, Nb1's d orbitals hold 4.37 electrons, and dxy + dx²−y² − (dxz + dyz)/2 − dz² is 0.00, with z along the axis of Vzz; Nb2's d orbitals hold 4.42 electrons, and dxy + dx²−y² − (dxz + dyz)/2 − dz² is +0.19, with z along the axis of Vzz. These counts move charge from anions to cations, so they compare only between sites with like neighbours, and to about 0.03 electron. A positive imbalance makes Vzz more positive, but uneven p orbitals, which aren't counted, often outweigh it.", "At V and Sn, a coarser mesh of k-points may change the gradient by up to a quarter, or by 0.04 × 10²¹ V/m² where it is small."]}, "run_times": {"this_property": ["r²SCAN single point with electric field gradients, 2 runs (7 atoms, spin-polarised): 30 s (3,136 k-points) and 34 s (1,568 k-points) on 16 vCPUs.", "r²SCAN single point (7 atoms, 864 k-points, spin-polarised): 13 s on 16 vCPUs (AMD EPYC).", "Together these used 21 vCPU-minutes."]}}